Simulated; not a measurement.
{"formula": "Y2HfFe9", "space_group": "R-3m", "property": "magnetic moments under pressure", "method": {"name": "r²SCAN, from cells of slightly less and more volume with the shape and atoms relaxed, at 0 K", "program": "dft", "known_error": "In our tests of r²SCAN on three strongly magnetic metals, the net moment's fall with pressure was within 12% of the measured one in two of them, but three times too small in YFe₂, and in 29 crystals whose d ln m/d ln V was 1 or more, another meta-GGA found no magnetic order in half, and typically differed by a factor of two in the rest."}, "notes": ["The values leave out spin–orbit coupling.", "The remaining notes are on the crystal's structure and ground state.", "r²SCAN puts the magnetic metals Cr, Fe and Co too low in energy beside many of their compounds, so one that has been made can seem unstable, most of all where that element is among its competing phases.", "r²SCAN can give a metal moments that are too large, or that the real one lacks, and can choose the wrong order."], "structure": {"cell": {"a": 5.074, "c": 24.423}, "sites": [["Y", "6c", 0, 0, 0.1414], ["Hf", "3a", 0, 0, 0], ["Fe", "3b", 0, 0, 0.5], ["Fe", "6c", 0, 0, 0.3327], ["Fe", "18h", 0.166, 0.834, 0.413]], "relaxed_in": "r²SCAN", "starting_structure": "a guess, made by putting other elements into a known structure and scaling its cell"}, "values": {"log_moment_slope_with_log_volume": 0.82, "hydrostatic_bulk_modulus_GPa": 119}, "ground_state": {"method": "r²SCAN", "program": "dft", "energy_above_hull_meV_per_atom": 95, "magnetic_order": "ferrimagnetic"}, "notes_on_the_results": {"notes": ["With 2% less and more volume (steps of 0.02 in ln V), and the shape and atoms relaxed, in the same magnetic order, the pressure changes by +2.45 and −2.29 GPa, which is a bulk modulus of 119 GPa. Each 1% of volume changes a by 0.37% and c by 0.26%.", "The integral of the spin density's size, which is 2.36 μB per atom, changes by −1.68% when squeezed and by +1.62% when stretched, so d ln m/d ln V is 0.82. The net moment changes by −0.199 and +0.166 μB per formula unit."]}, "run_times": {"this_property": ["r²SCAN relaxation in a fixed cell, 5 runs (12 atoms, 500 k-points, spin-polarised): from 19 s (3 steps) to 56 s (4 steps) on 16 vCPUs, summing to 3.3 min."]}}